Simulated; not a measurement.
{"formula": "MgMn2Se4", "space_group": "Fd-3m", "property": "relaxed structure and formation energy", "method": {"name": "r²SCAN", "program": "dft", "known_error": "On magnetic metals in our tests, it missed measured formation enthalpies by 0.08 eV per atom and volumes by 2% on average. Its competing phases and elements may have used any of our builds. Put on one zero, their energies agreed within 0.13 meV per atom in nine of ten, but about one magnetic run in fifty ended in another state."}, "notes": ["A learned potential took the relaxation's first steps, and DFT finished it. No distortion of lower symmetry was looked for, except any that an order of spins or orbitals brings, so the crystal may be unstable against one.", "The hull is built from a list of measured and predicted phases of these elements, in the same method. Most of those were relaxed by a learned potential and then loosely by DFT, which in a few left the potential's cell as it was.", "In our tests the cohesive energies of 22 transition metals missed by 0.4 eV per atom on average, and a compound carries its elements' errors in proportion.", "The states at the Fermi level are averaged over about 0.1 eV.", "The formation energy is relative to hcp Mg, antiferromagnetic δ-Mn (lower in r²SCAN than its usual form) and trigonal Se.", "Our list of phases has no other structure of this formula, so none was compared.", "Without a U, r²SCAN can turn an insulating sulfide or selenide with moments into a metal, as r²SCAN did GaV₄S₈ in our tests, though most such metals had no gap in HSE06 either.", "r²SCAN can give a metal moments that are too large, or that the real one lacks, and can choose the wrong order."], "caution": "Some of these results are doubtful; see the notes after them.", "values": {"formation_energy_eV_per_atom": -0.924, "energy_above_hull_meV_per_atom": 54, "cohesive_energy_eV_per_atom": 3.54, "band_gap_eV": 0.0, "states_at_fermi_level_per_eV_per_atom": 0.44, "unenhanced_sommerfeld_coefficient_mJ_per_K2_per_mol_of_atoms": 1.04, "density_g_per_cm3": 4.69, "volume_Å3_per_atom": 22.79, "magnetic_order": "ferromagnetic", "kind_of_order_is_decided_in_this_method": true, "net_moment_μB_per_formula_unit": 8.0, "dimensions_of_bonding": 3, "is_polar": false, "nearest_neighbours_Å": {"Mg–Se": 2.55, "Mn–Se": 2.6}, "neighbours": {"Mg": "4 Se at 2.55 Å [MgSe₄ tetrahedron]", "Mn": "6 Se at 2.60 Å [MnSe₆ octahedron, angles 85 to 95°]", "Se": "1 Mg at 2.55 Å and 3 Mn at 2.60 Å"}, "shortest_distances_of_other_pairs_Å": {"Mn–Mn": 3.83}, "lowest_mixture_of_other_formulas": [{"formula": "MnSe2", "space_group": "P-3m1", "share_of_atoms": 0.429, "formation_energy_eV_per_atom": -0.675, "structure_is_by_analogy": true}, {"formula": "MgSe", "space_group": "P6_3mc", "share_of_atoms": 0.286, "formation_energy_eV_per_atom": -1.473, "structure_is_from": "the Materials Project"}, {"formula": "MnSe", "space_group": "F-43m", "share_of_atoms": 0.286, "formation_energy_eV_per_atom": -0.94, "structure_is_from": "the Materials Project"}], "energy_above_that_mixture_meV_per_atom": 54}, "structure": {"origin_choice": 2, "cell": {"a": 10.846}, "sites": [["Mg", "8a", 0.125, 0.125, 0.125], ["Mn", "16d", 0.5, 0.5, 0.5], ["Se", "32e", 0.2609, 0.2609, 0.2609]], "relaxed_in": "r²SCAN", "before_relaxation": {"source": "a guess, made by putting other elements into another crystal's structure, and relaxing or resizing it with learned potentials", "space_group": "Fd-3m", "origin_choice": 2, "cell": {"a": 10.839}, "sites": [["Mg", "8a", 0.125, 0.125, 0.125], ["Mn", "16d", 0.5, 0.5, 0.5], ["Se", "32e", 0.2609, 0.2609, 0.2609]]}}, "notes_on_the_results": {"notes": ["Through its 4 Se, Mg shares corners with 12 Mn. Through its 6 Se, Mn shares edges with 6 Mn, and corners with 6 Mg.", "The MnSe₂ in the mixture lies 46 meV per atom below a measured form, which is in space group Pa-3 (COD 1010097).", "The MgSe in the mixture lies 11 meV per atom below a measured form, which is in space group Fm-3m (COD 9008673).", "The MnSe in the mixture lies 40 meV per atom below its usual form, which is in space group Fm-3m (COD 1541251).", "The relaxed crystal is itself among the listed phases, one built by analogy with a form of ZnMn₂Se₄.", "The Mn ions lie on a symmetry axis and, by a rough count from the net moment, may have their d level partly filled, and no run started from a Jahn–Teller distortion that alternates from ion to ion. So r²SCAN could have missed a gap that needs such a distortion, or an order of the orbitals or charges."]}, "run_times": {"relaxation_and_ground_state": ["The learned potential PET-OMat, first guess at the structure, which DFT may not use (14 atoms): 8 s on 4 vCPUs (Intel Xeon).", "r²SCAN single point, 4 runs (14 atoms, spin-polarised): from 11 s (3×3×3 k-mesh) to 16 s (128 k-points, light settings) on 4 vCPUs (AMD EPYC), summing to 53 s.", "r²SCAN single point, 7 runs (spin-polarised): from 10 s (14 atoms, 5×5×5 k-mesh, light settings) to 18 s (14 atoms, 7×7×7 k-mesh) on 16 vCPUs (AMD EPYC), summing to 1.7 min.", "r²SCAN relaxation, 5 runs (spin-polarised): from 12 s (14 atoms, 5×5×5 k-mesh, 5 steps) to 58 s (28 atoms, 64 k-points, 6 steps) on 16 vCPUs (AMD EPYC), summing to 2.1 min.", "r²SCAN single point with band energies, 2 runs (14 atoms, 7×7×7 k-mesh, spin-polarised): 10 s (bands at 2 k-points) and 14 s (bands at 47 k-points) on 16 vCPUs (AMD EPYC).", "Together these used 72 vCPU-minutes."]}}